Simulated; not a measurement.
{"formula": "AlSb", "space_group": "P6_3mc", "property": "electronic permittivity and Born charges", "method": {"name": "HSE06 perturbation theory, with the ions held, on the structure from r²SCAN+rVV10", "program": "dft", "known_error": "In our tests of HSE06 on 19 crystals without moments, the electronic permittivity was typically 2% from the measured one, and at worst 35% too low."}, "notes": ["The indices and the reflectance, at normal incidence, hold well below the gap and above the vibrations, and the polarisability is by Clausius and Mossotti's relation. A single permittivity is a mean over directions, and the single index and the reflectance follow from the mean electronic permittivity. The principal indices are listed lowest first, and the birefringence is their spread.", "Tensors have x along a and y in the plane of a and b, and a Born tensor is that of the atom at its site's listed position, with a row for each direction of the field.", "The structure's stability wasn't tested in HSE06.", "The values leave out spin–orbit coupling.", "The remaining notes are on the crystal's structure and ground state.", "The gap in r²SCAN+rVV10 is typically 20 to 30% too narrow, by our tests.", "With spin–orbit coupling a gap in r²SCAN+rVV10 is usually too narrow, so it needn't be nearer the real one than the gap without."], "caution": "Some of these results are doubtful; see the notes after them.", "structure": {"cell": {"a": 4.339, "c": 7.156}, "sites": [["Al", "2b", "1/3", "2/3", 0], ["Sb", "2b", "1/3", "2/3", 0.3736]], "relaxed_in": "r²SCAN+rVV10", "starting_structure": "a calculated one from the Materials Project"}, "values": {"electronic_permittivity": 9.81, "refractive_index": 3.13, "principal_refractive_indices": [3.108, 3.108, 3.179], "birefringence": 0.071, "reflectance_below_the_gap": 0.266, "electronic_polarisability_Å3_per_formula_unit": 10.4, "electronic_permittivity_tensor": [[9.66, 0, 0], [0, 9.66, 0], [0, 0, 10.1]], "born_charges_e": [{"site": "Al", "mean": 1.83, "tensor": [[1.79, 0, 0], [0, 1.79, 0], [0, 0, 1.93]]}, {"site": "Sb", "mean": -1.83, "tensor": [[-1.79, 0, 0], [0, -1.79, 0], [0, 0, -1.93]]}]}, "measured": ["Measured on AlSb (cubic, F-43m): electronic permittivity 10.", "Measured on AlSb (F-43m): electronic permittivity 10.24 (300 K).", "Measured on AlSb (zincblende, F-43m): electronic permittivity 10.24 (from refractive index).", "Measured on AlSb (F-43m): refractive index 3.5 (at the band gap energy).", "Measured on AlSb (F-43m): refractive index 3.3 (at 2000 nm, at 2 µm wavelength).", "Measured on AlSb (cubic, F-43m): refractive index 3.2 (at 5000 nm)."], "ground_state": {"method": "r²SCAN+rVV10", "program": "dft", "energy_above_hull_meV_per_atom": 7, "magnetic_order": "none"}, "notes_on_the_results": {"notes": ["Where the gap without exact exchange is narrow or closed, as it is here, HSE06's electronic permittivity can be far off.", "The remaining notes are on the crystal's structure and ground state.", "The crystal lies 7 meV per atom above another structure of this formula, a measured one (COD 9008832) in space group F-43m."]}, "run_times": {"this_property": ["HSE06 single point (4 atoms, 75 k-points): 6 s on 16 vCPUs (AMD EPYC).", "HSE06 DFPT permittivity and Born charges with their ground state (4 atoms, 75 k-points, 600-point k-mesh for the field's response in a reduced basis, 1,568-point k-mesh for the sum of the electric susceptibility, 18-point k-mesh for the exact exchange in that response): 4.2 min on 16 vCPUs (AMD EPYC).", "Together these used 70 vCPU-minutes."]}}